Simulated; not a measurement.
{"formula": "Cu2FeV3(PO4)6", "space_group": "P1", "property": "band gap", "method": {"name": "HSE06, without phonons or spin–orbit coupling", "program": "dft", "known_error": "In our tests on 44 magnetic insulators of 3d metals, HSE06 missed the measured gap, mostly an edge of absorption, by 0.7 eV on average, and was usually too wide."}, "notes": ["The least direct gap is taken within one spin.", "HSE06 can hold up moments and open a false gap in a compound that is really a metal, as many with one d electron or a mixed valence are.", "Coordinates of k are in the reciprocal axes of the conventional cell.", "The remaining notes are on the crystal's structure and ground state.", "r²SCAN binds monovalent Cu in oxides too weakly against divalent Cu and the metal, by about 0.1 eV for each Cu atom in our test against measurement. So it makes Cu₂O unstable against CuO and Cu, though the real one is stable.", "r²SCAN+U can choose the wrong magnetic order, or give one to a crystal that really has none.", "With a U, an order of the d orbitals can distort a crystal far more than it really does."], "caution": "The crystal's structure or ground state is in some doubt; see the notes after the results.", "structure": {"cell": {"a": 8.333, "b": 8.397, "c": 8.508, "alpha": 91.29, "beta": 118.85, "gamma": 119.07}, "sites": [["Cu", "1a", 0, 0, 0], ["Cu", "1a", 0.0015, 0.5015, 0.5009], ["Fe", "1a", 0.7173, 0.6423, 0.358], ["V", "1a", 0.2868, 0.8583, 0.1442], ["V", "1a", 0.2881, 0.3593, 0.6442], ["V", "1a", 0.7203, 0.1455, 0.8601], ["P", "1a", 0.2102, 0.4597, 0.2539], ["P", "1a", 0.2166, 0.9569, 0.4653], ["P", "1a", 0.4934, 0.2469, 0.0376], ["P", "1a", 0.5134, 0.7523, 0.9641], ["P", "1a", 0.793, 0.0472, 0.5387], ["P", "1a", 0.7979, 0.5417, 0.7529], ["O", "1a", 0.0236, 0.2635, 0.0892], ["O", "1a", 0.0431, 0.7625, 0.4551], ["O", "1a", 0.1792, 0.4487, 0.4203], ["O", "1a", 0.1857, 0.9386, 0.2702], ["O", "1a", 0.1905, 0.1207, 0.5006], ["O", "1a", 0.1914, 0.6237, 0.1932], ["O", "1a", 0.3123, 0.0823, 0.0551], ["O", "1a", 0.3346, 0.5852, 0.772], ["O", "1a", 0.3715, 0.3054, 0.8755], ["O", "1a", 0.385, 0.813, 0.0022], ["O", "1a", 0.4275, 0.4908, 0.3123], ["O", "1a", 0.4433, 0.0054, 0.6224], ["O", "1a", 0.5723, 0.5028, 0.6891], ["O", "1a", 0.5727, 0.0088, 0.3765], ["O", "1a", 0.6069, 0.1729, 0.991], ["O", "1a", 0.6394, 0.6987, 0.1232], ["O", "1a", 0.6767, 0.4103, 0.2268], ["O", "1a", 0.6858, 0.916, 0.9379], ["O", "1a", 0.8196, 0.8868, 0.5081], ["O", "1a", 0.821, 0.3847, 0.8259], ["O", "1a", 0.824, 0.0738, 0.7339], ["O", "1a", 0.8288, 0.5463, 0.5892], ["O", "1a", 0.9764, 0.2446, 0.5562], ["O", "1a", 0.976, 0.7382, 0.917]], "relaxed_in": "r²SCAN+U (U = 2.5 eV on Fe and 1 eV on V)", "starting_structure": "a calculated one from the Materials Project"}, "values": {"band_gap_eV": 0.11, "gap_type": "indirect", "valence_top_at": "zone-boundary point k = (0, 0, 0.5)", "conduction_bottom_at": "zone-boundary point k = (0.5, −0.5, 0)", "least_direct_gap_eV": 0.28, "least_direct_gap_at": "zone-boundary point k = (0.5, −0.5, 0)", "sizes_of_the_largest_moments_within_atomic_spheres_μB": {"Fe": 4.05, "V": 1.25, "Cu": 0.81}}, "ground_state": {"method": "r²SCAN+U", "program": "dft", "energy_above_hull_meV_per_atom": 28, "band_gap_eV": 0.0, "magnetic_order": "ferrimagnetic", "kind_of_order_is_decided_in_this_method": false}, "notes_on_the_results": {"notes": ["Both edges belong to the minority spin.", "The remaining notes are on the crystal's structure and ground state.", "The crystal's relaxation began in space group R3 with 36 atoms in the primitive cell, and didn't keep that symmetry.", "The magnetic order is undecided, since the lowest states are too close to rank with confidence.", "The ground state's Fermi level lies about 0.1 eV above a gap of about 0.4 eV, with 1 electron between them for every 36 atoms.", "The crystal comes out as a metal with its U, which suits insulators: a U favours moments, and an order of charges or orbitals that would open a gap can be missed."]}, "run_times": {"this_property": ["HSE06 single point with band energies, 3 runs (36 atoms, 36 k-points, spin-polarised): from 3.2 min (bands at 7 k-points) to 4.0 min (bands at 10 k-points) on 32 vCPUs (AMD EPYC), summing to 11 min.", "PBEsol+U single point, 2 runs (36 atoms, 8 k-points, spin-polarised): 28 to 34 s each on 4 vCPUs (AMD EPYC).", "PBEsol+U search for the lowest filling of the orbitals (36 atoms, 8 k-points, spin-polarised, light settings): 4.0 min on 4 vCPUs (AMD EPYC).", "Together these used 6.2 vCPU-hours."]}}